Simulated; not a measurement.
{"formula": "YHfZr2N4", "space_group": "R3m", "property": "plasma frequency and Fermi velocity", "method": {"name": "r²SCAN", "program": "The DFT code and BoltzTraP2 26.3.1", "known_error": "In our tests on 28 metals, its plasma frequencies missed the measured ones by 13% in the median and were mostly too high, most of all in the magnets Fe and FeSn, at 1.7 and 2.6 times the measured."}, "notes": ["BoltzTraP2 interpolated the bands from 1456 irreducible k-points. The sums over the Fermi surface are at 300 K, without spin–orbit coupling. The plasma frequency is Drude's, unscreened. All electrons are taken to have one mean free path λ, which isn't calculated. Correlations that make electrons heavier are left out."], "structure": {"cell": {"a": 3.272, "c": 32.263}, "sites": [["Y", "3a", 0, 0, 0], ["Hf", "3a", 0, 0, 0.2478], ["Zr", "3a", 0, 0, 0.4999], ["Zr", "3a", 0, 0, 0.7521], ["N", "3a", 0, 0, 0.1259], ["N", "3a", 0, 0, 0.3788], ["N", "3a", 0, 0, 0.6194], ["N", "3a", 0, 0, 0.8757]], "relaxed_in": "r²SCAN", "starting_structure": "a calculated one, made by putting other elements into a structure from the Materials Project or the Crystallography Open Database and relaxing it with the learned potential PET-OMat"}, "values": {"plasma_frequency_eV": 6.55, "rms_fermi_velocity_1e5_m_per_s": 8.47, "resistivity_times_mean_free_path_1e-16_ohm_m2": 10.5, "lowest_plasma_frequency_eV": 5.89, "highest_plasma_frequency_eV": 6.86, "resistivity_times_mean_free_path_along_best_axis_1e-16_ohm_m2": 9.38, "resistivity_times_mean_free_path_along_worst_axis_1e-16_ohm_m2": 13.7}, "ground_state": {"method": "r²SCAN", "program": "dft", "energy_above_hull_meV_per_atom": 25, "magnetic_order": "none"}, "notes_on_the_results": {"notes": ["The plasma frequency is 6.86 eV in the ab plane and 5.89 along c, with a root mean square of 6.55. On their own k-mesh, these sums have 0.29 states per eV and atom at the Fermi level.", "The resistivity times λ is 9.38 × 10⁻¹⁶ Ω m² in the ab plane and 13.7 along c, with a harmonic mean of 10.5."]}, "run_times": {"this_property": ["r²SCAN single point with band energies, 2 runs (8 atoms, 432 k-points): 12 s (bands at 88 k-points) and 16 s (bands at 198 k-points) on 4 vCPUs (AMD EPYC).", "r²SCAN single point with band energies, 5 runs (8 atoms, 432 k-points): from 9 s (bands at 320 k-points) to 26 s (bands at 1,456 k-points) on 16 vCPUs (AMD EPYC), summing to 72 s.", "BoltzTraP2, band interpolation and Boltzmann transport, 4 runs (8 atoms): from 10 s (3 bands, 88 irreducible k-points) to 18 s (4 bands, 1,456 irreducible k-points) on 4 vCPUs (Intel Xeon), summing to 50 s.", "Together these used 24 vCPU-minutes."]}}